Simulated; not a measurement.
{"formula": "Ti2N", "space_group": "P4_2/mnm", "property": "band gap", "method": {"name": "HSE06, without phonons or spin–orbit coupling", "program": "dft", "known_error": "In our tests HSE06 closed several narrow gaps, of up to 0.3 eV, and an optical one of 0.75 eV. A zero can also be false where the real crystal has a lower symmetry."}, "notes": ["The calculation keeps the crystal's symmetry, so it could miss a gap that needs orbitals or charges to order, or atoms to pair."], "structure": {"cell": {"a": 4.936, "c": 3.022}, "sites": [["Ti", "4f", 0.2968, 0.2968, 0], ["N", "2a", 0, 0, 0]], "relaxed_in": "r²SCAN", "starting_structure": "a measured one from the Crystallography Open Database"}, "values": {"band_gap_eV": 0.0}, "ground_state": {"method": "r²SCAN", "program": "dft", "energy_above_hull_meV_per_atom": 0, "band_gap_eV": 0.0, "magnetic_order": "none"}, "run_times": {"this_property": ["HSE06 single point with band energies (6 atoms, 250 k-points, bands at 6 k-points): 53 s on 16 vCPUs (Intel Xeon).", "HSE06 single point (6 atoms, 250 k-points): 8 s on 16 vCPUs (AMD EPYC).", "Together these used 16 vCPU-minutes."]}}